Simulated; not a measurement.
{"formula": "I", "space_group": "Cmce", "property": "the electronic and static permittivities, Born charges and optical vibrations at Γ", "method": {"name": "the dielectric response, starting from the crystal as relaxed in PBEsol", "program": "our DFT code", "run_in": "PBEsol", "as_run": ["Our DFT code calculated the response to a field and the vibrations at Γ by perturbation theory in PBEsol, for the relaxed crystal."], "by_quantity": ["birefringence: PBEsol, of the electrons alone, at long wavelengths; in size", "refractive index: PBEsol, of the electrons alone, at long wavelengths"], "in_general": "Perturbation theory gives the electronic permittivity and, except in most magnets, the Born charges. Where it can't take the ground state's functional, another stands in. Harmonic vibrations give the ions' part. Against measurements, r²SCAN's electronic permittivity was typically 5% off (HSE06's 2%), at worst 31% high or 66% low, and the top frequency 3%. Across 120 crystals, r²SCAN's static permittivity was typically 4% off below 20, and 21% above. Our DFT code gives the electrons' response and force constants. A repeat uses VASP. Our own scripts take slopes where runs give only forces or Berry phases, impose symmetry and sum rules, find the modes, and apply Gonze and Lee's formulas.", "caveats": ["In our tests r²SCAN's ε∞ was 7% above measurement in GaAs, but 29% in Cu₂O, whose band edge has d states."]}, "notes": ["Our DFT code calculated the response to a field and the vibrations at Γ by perturbation theory in PBEsol, for the relaxed crystal."], "caution": "Some of these results are doubtful; see the notes after them.", "values": {"electronic_permittivity": 16.81, "static_permittivity": null, "refractive_index": 4.101, "birefringence": 3.783, "lowest_optical_vibration_at_Γ_in_cm⁻¹": -37, "highest_vibration_at_Γ_without_the_longitudinal_shift_in_cm⁻¹": 165, "highest_vibration_at_Γ_with_the_longitudinal_shift_in_cm⁻¹": 165}, "structure": {"cell": {"a": 7.506, "b": 4.389, "c": 9.63}, "sites": [["I", "8f", 0, 0.1735, 0.1228]], "relaxed_in": "PBEsol", "starting_structure": "a measured one from the Crystallography Open Database"}, "notes_on_the_results": {"notes": ["Electronic permittivity ε∞, with the ions held: 3.43 along a, 15.27 along b and 31.74 along c, with a mean of 16.81. Well below the gap and above the vibrations, the mean gives a refractive index of 4.101, and the birefringence is 3.783. Light that passes straight through the layers has indices of 3.908 and 5.634, which differ by 1.726. In PBEsol, whose gaps are usually too narrow, the least direct gap is only 1.05 eV, so the index and the figures that follow from it may be too large. In our tests r²SCAN's ε∞ was 7% above measurement in GaAs, but 29% in Cu₂O, whose band edge has d states.", "Born charges in e, as means over directions: I 0.00 (principal values −3.05, 0.00 and +3.05).", "The static permittivity is too unsure to count as a result. A vibration at Γ is imaginary, at 37i cm⁻¹, so in PBEsol the crystal would distort, unless zero-point motion or heat holds it. The ions' response holds only at a minimum. Moving the atoms along the vibration at 37i cm⁻¹ would lower the space group to Cmc2_1. From the electrons and the real vibrations alone, the static permittivity would be 3.43 along a, 22.8 along b and 31.7 along c, with a mean of 19.3.", "Optical vibrations at Γ, without the longitudinal shift, in cm⁻¹: 37i*, 32, 38, 64, 77*, 82, 95, 156, 165. Those marked * are infrared-active. With the field that a long polar wave brings, the polar vibrations reach 94 cm⁻¹ at most, so the highest frequency is still the 165 of one that isn't polar."], "on_the_method": {"caveats": ["In PBEsol, whose gaps are usually too narrow, the least direct gap is only 1.05 eV, so the index and the figures that follow from it may be too large.", "The static permittivity is too unsure to count as a result. A vibration at Γ is imaginary, at 37i cm⁻¹, so in PBEsol the crystal would distort, unless zero-point motion or heat holds it."]}}, "run_times": {"this_calculation": ["Our DFT code, PBEsol DFPT Γ-point phonons, permittivity and Born charges with their ground state (4 atoms, 144 k-points, 288-point k-mesh for the field's response in a reduced basis): 9.6 min on 4 vCPUs (AMD EPYC).", "Our DFT code, PBEsol DFPT Γ-point phonons with their ground state (4 atoms, 576 k-points): 33 s on 16 vCPUs (AMD EPYC).", "Together these used 47 vCPU-minutes."]}}